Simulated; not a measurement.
{"formula": "V8Cr2Ir", "space_group": "C2/m", "property": "relaxed structure and formation energy", "method": {"name": "r²SCAN", "program": "dft", "known_error": "On alloys and other crystals with few anions or none in our tests, it missed measured formation enthalpies by 0.05 eV per atom and volumes by 1.5% on average. Its competing phases and elements may have used any of our builds. Put on one zero, their energies agreed within 0.13 meV per atom in nine of ten, but about one magnetic run in fifty ended in another state."}, "notes": ["A learned potential took the relaxation's first steps, and DFT finished it. No distortion of lower symmetry was looked for, except any that an order of spins or orbitals brings, so the crystal may be unstable against one.", "The values with spin–orbit coupling rest on a further run, with no atom moved. All the others leave it out.", "The hull is built from a list of measured and predicted phases of these elements, in the same method. Most of those were relaxed by a learned potential and then loosely by DFT, which in a few left the potential's cell as it was.", "In our tests the cohesive energies of 22 transition metals missed by 0.4 eV per atom on average, and a compound carries its elements' errors in proportion.", "The states at the Fermi level are averaged over about 0.1 eV.", "A label such as V1 counts that element's sites, in the structure's order.", "The formation energy is relative to bcc V, antiferromagnetic bcc Cr and fcc Ir.", "Our list of phases has no other structure of this formula, so none was compared.", "r²SCAN puts the magnetic metals Cr, Fe and Co too low in energy beside many of their compounds, so one that has been made can seem unstable, most of all where that element is among its competing phases. In our tests, the formation energies of CoSb, Co₂P, Zr₂Co, HfCo₂, FeGe, FeSi and Cr₃Si lay about 0.1 to 0.2 eV per atom above measured ones, but those of Pt's alloys with Cr or Fe (CrPt₃, FePt, FePt₃ and Fe₃Pt) lay about as far below."], "structure": {"cell": {"a": 12.269, "b": 4.144, "c": 6.463, "beta": 120.59}, "sites": [["V", "4i", 0.096, 0, 0.4604], ["V", "4i", 0.1832, 0, 0.9154], ["V", "4i", 0.3588, 0, 0.8057], ["V", "4i", 0.4511, 0, 0.2754], ["Cr", "4i", 0.2749, 0, 0.3647], ["Ir", "2a", 0, 0, 0]], "relaxed_in": "r²SCAN", "before_relaxation": {"source": "a guess, made by putting other elements into another crystal's structure, and relaxing or resizing it with learned potentials", "space_group": "C2/m", "cell": {"a": 12.232, "b": 4.159, "c": 6.456, "beta": 120.38}, "sites": [["V", "4i", 0.0949, 0, 0.4601], ["V", "4i", 0.1838, 0, 0.9143], ["V", "4i", 0.3587, 0, 0.8063], ["V", "4i", 0.4508, 0, 0.2751], ["Cr", "4i", 0.2755, 0, 0.3662], ["Ir", "2a", 0, 0, 0]]}}, "values": {"formation_energy_eV_per_atom": -0.206, "energy_above_hull_meV_per_atom": 20, "cohesive_energy_eV_per_atom": 4.89, "band_gap_eV": 0.0, "states_at_fermi_level_per_eV_per_atom": 0.85, "unenhanced_sommerfeld_coefficient_mJ_per_K2_per_mol_of_atoms": 2.0, "density_g_per_cm3": 8.26, "volume_Å3_per_atom": 12.86, "magnetic_order": "none", "formation_energy_with_spin_orbit_eV_per_atom": -0.209, "band_gap_with_spin_orbit_eV": 0.0, "states_at_fermi_level_with_spin_orbit_per_eV_per_atom": 0.84, "dimensions_of_bonding": 3, "is_polar": false, "nearest_neighbours_Å": {"V–Cr": 2.49, "V–V": 2.51, "V–Ir": 2.57}, "neighbours": {"V1": "3 Cr (2 at 2.50 and 1 at 2.57 Å), 10 V at 2.57 to 3.03 Å and 1 Ir at 2.58 Å", "V2": "10 V (6 at 2.52 to 2.59 and 4 at 2.90 to 3.03 Å), 3 Cr (1 at 2.52 and 2 at 2.96 Å) and 1 Ir at 2.57 Å", "V3": "3 Cr (1 at 2.49 and 2 at 2.52 Å), 2 Ir at 2.58 Å and 9 V at 2.59 to 3.08 Å", "V4": "2 Cr at 2.51 and 2.96 Å, 10 V at 2.51 to 2.92 Å and 2 Ir at 2.98 Å", "Cr": "11 V (8 at 2.49 to 2.57 and 3 at 2.96 Å), 2 Cr at 2.97 Å and 1 Ir at 2.97 Å", "Ir": "12 V (2 at 2.57, 6 at 2.58 and 4 at 2.98 Å) and 2 Cr at 2.97 Å"}, "lowest_mixture_of_other_formulas": [{"formula": "V7Ir", "space_group": "I4/mmm", "share_of_atoms": 0.545, "formation_energy_eV_per_atom": -0.31, "structure_is_from": "Alexandria"}, {"formula": "V11Ir", "space_group": "Immm", "share_of_atoms": 0.273, "formation_energy_eV_per_atom": -0.209, "structure_is_by_analogy": true}, {"formula": "Cr", "share_of_atoms": 0.182}], "energy_above_that_mixture_meV_per_atom": 20}, "notes_on_the_results": {"notes": ["The relaxed crystal is itself among the listed phases, one built by analogy with a form of V₈Cr₂Co.", "No lower state came from starting with parallel or opposed spins."]}, "run_times": {"relaxation_and_ground_state": ["The learned potential PET-OMat, first guess at the structure, which DFT may not use (11 atoms): 7 s on 4 vCPUs (AMD EPYC).", "r²SCAN single point, 2 runs (11 atoms): 17 s (320 k-points, light settings) and 29 s (72 k-points, spin-polarised) on 4 vCPUs (AMD EPYC).", "r²SCAN single point, 33 runs (11 atoms): from 11 s (320 k-points, spin-polarised, light settings) to 42 s (288 k-points, spin-polarised, light settings) on 16 vCPUs, summing to 11 min.", "r²SCAN relaxation, 6 runs (11 atoms): from 12 s (270 k-points, 6 steps) to 80 s (240 k-points, spin-polarised, 10 steps) on 16 vCPUs, summing to 4.2 min.", "r²SCAN single point (11 atoms, 288 k-points, spin-polarised, light settings): 52 s on 16 vCPUs (AMD EPYC).", "r²SCAN single point with band energies (11 atoms, 320 k-points, bands at 414 k-points): 21 s on 16 vCPUs (AMD EPYC).", "r²SCAN single point with density of states (11 atoms, 135 k-points, 1,080-point k-mesh for the density of states): 15 s on 16 vCPUs (AMD EPYC).", "r²SCAN+SOC single point with density of states (11 atoms, 135 k-points, 1,080-point k-mesh for the density of states): 43 s on 16 vCPUs (AMD EPYC).", "Together these used 4.7 vCPU-hours."]}}